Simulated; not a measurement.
{"formula": "K2NaLiO2", "space_group": "Ibam", "property": "electric field gradients and quadrupole couplings", "method": {"name": "r²SCAN", "program": "dft", "known_error": "In our tests on 74 crystals, 83 quadrupole couplings of various elements lay typically 10% from the measured ones, and within 25% four times in five, though small ones can be far off."}, "notes": ["The gradients are for atoms at rest. Vzz is the tensor's principal value of largest size. A coupling is the size of eQVzz/h, for the isotope's tabulated quadrupole moment Q (Stone, IAEA, INDC(NDS)-0833, 2021).", "The remaining notes are on the crystal's structure and ground state.", "The gap in r²SCAN is typically 20 to 30% too narrow, by our tests."], "caution": "Some of these results are doubtful; see the notes after them.", "structure": {"cell": {"a": 5.483, "b": 12.019, "c": 5.309}, "sites": [["K", "8j", 0.2264, 0.3233, 0], ["Na", "4a", 0, 0, 0.25], ["Li", "4b", 0.5, 0, 0.25], ["O", "8j", 0.2202, 0.5926, 0]], "relaxed_in": "r²SCAN", "starting_structure": "a calculated one from the Alexandria database"}, "values": {"sites": {"K": {"Vzz_1e21_V_per_m2": 2.19, "asymmetry": 0.85, "isotope": "39K", "quadrupole_coupling_size_MHz": 3.19, "highest_NQR_line_MHz": 1.78}, "Na": {"Vzz_1e21_V_per_m2": -1.56, "asymmetry": 0.53, "Vzz_axis": "along a", "isotope": "23Na", "quadrupole_coupling_size_MHz": 3.93, "highest_NQR_line_MHz": 2.05}, "Li": {"Vzz_1e21_V_per_m2": -0.118, "asymmetry": 0.88, "isotope": "7Li", "quadrupole_coupling_size_MHz": 0.114, "highest_NQR_line_MHz": 0.064}, "O": {"Vzz_1e21_V_per_m2": 1.18, "asymmetry": 0.5, "isotope": "17O", "quadrupole_coupling_size_MHz": 0.729, "highest_NQR_line_MHz": 0.209}}}, "ground_state": {"method": "r²SCAN", "program": "dft", "energy_above_hull_meV_per_atom": 32, "magnetic_order": "none"}, "notes_on_the_results": {"notes": ["Where the asymmetry is near 1, Vzz's sign and axis say little."]}, "run_times": {"this_property": ["r²SCAN single point with electric field gradients (12 atoms, 240 k-points): 5 s on 4 vCPUs (AMD EPYC)."]}}